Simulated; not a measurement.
{"formula": "AgHgBr4", "space_group": "C2/m", "property": "magnetic ground state among collinear orders", "method": {"name": "r²SCAN+rVV10", "program": "dft", "known_error": "On oxides and halides that come out as metals without a U in our tests, it told rightly whether a magnet has a net moment or is an antiferromagnet in 25 of 44, and gave moments to 32 of 38 that have no magnetic order. Its competing phases and elements may have used any of our builds. Put on one zero, their energies agreed within 0.13 meV per atom in nine of ten, but about one magnetic run in fifty ended in another state."}, "notes": ["The moments are spins alone, and a site's is that within a sphere whose radius is about 0.4 of its atom's shortest bond.", "A label such as Br2 counts that element's sites, in the structure's order.", "The values with spin–orbit coupling rest on a further run, with no atom moved and the spins started along c. All the others leave it out.", "Without a U, r²SCAN+rVV10 can turn an insulating oxide or halide with moments into a metal.", "r²SCAN+rVV10 can give a metal moments that are too large, or that the real one lacks, and can choose the wrong order."], "caution": "Some of these results are doubtful; see the notes after them.", "values": {"magnetic_order": "antiferromagnetic", "kind_of_order_is_decided_in_this_method": true, "net_moment_μB_per_formula_unit": 0.0, "site_moments_μB": {"Ag": [0.26, -0.26], "Br2": [0.21, -0.21]}, "with_spin_orbit": {"sizes_of_spin_moments_μB": {"Ag": 0.26, "Br": {"from": 0.0, "to": 0.21}}}, "without_it_on_the_same_k_points": {"sizes_of_spin_moments_μB": {"Ag": 0.26, "Br": {"from": 0.0, "to": 0.21}}}, "list_of_orders": [{"order": "the ground state's order (spins opposed in none of the Ag–Ag pairs at 3.86 Å, all at 7.09 Å and none at 7.26 Å)", "energy_meV_per_magnetic_atom": -9.1}, {"order": "spins opposed in none of the Ag–Ag pairs at 3.86 Å, all at 7.09 Å and all at 7.26 Å", "energy_meV_per_magnetic_atom": -8.8}, {"order": "parallel spins", "energy_meV_per_magnetic_atom": 0}, {"order": "spins opposed in none of the Ag–Ag pairs at 3.86 Å, none at 7.09 Å and all at 7.26 Å", "energy_meV_per_magnetic_atom": 0.4}, {"order": "spins opposed in all of the Ag–Ag pairs at 3.86 Å, half at 7.09 Å and all at 7.26 Å", "energy_meV_per_magnetic_atom": 9.7}]}, "structure": {"cell": {"a": 13.495, "b": 3.87, "c": 7.266, "beta": 115.74}, "sites": [["Ag", "2a", 0, 0, 0], ["Hg", "2d", 0, 0.5, 0.5], ["Br", "4i", 0.132, 0, 0.4668], ["Br", "4i", 0.373, 0, 0.0255]], "relaxed_in": "r²SCAN+rVV10", "starting_structure": "a calculated one from the Alexandria database"}, "ground_state": {"method": "r²SCAN+rVV10", "program": "dft", "energy_above_hull_meV_per_atom": 32}, "notes_on_the_results": {"notes": ["By their coarse meshes of k-points, the list's energies can be several meV off.", "Spins are parallel out to 3.87 Å, and opposed in all of the Ag–Ag pairs at 7.02 Å and in none at 7.27 Å. The spins form alternating (100) layers, 6.1 Å apart.", "This is the lowest state found from 11 collinear starts. The list's distances and energies, per Ag, are from rougher runs with fewer k-points, on the structure relaxed from parallel spins. With the two compared states relaxed and with the full k-points, this state lies 12.0 meV per Ag below parallel spins. The list leaves out further states, from +9.9 up."]}}